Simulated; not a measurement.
{"material": "amorphous Nb₀.₉Dy₀.₁O₁.₇₅N₀.₄₄ on 4H-SiC", "family": "amorphous insulators on GaN and silicon carbide", "design": {"channel": "4H-SiC", "host": "Nb", "guest": "Dy", "share": 0.1, "nitrogen": 0.2}, "what": "one periodic stack of amorphous Nb₀.₉Dy₀.₁O₁.₇₅N₀.₄₄ and 4H-SiC(0001), with two interfaces", "formula": "Dy3Nb27C120H24N16O60Si120", "method": "Quenched from the melt with the learned potential PET-MAD, and partly relaxed in r²SCAN (our DFT code) with the channel's inner planes held. The barriers use this stack's line-up, HSE06 edges for the channel, and dielectric-dependent PBE0 edges for the vibrating glass. The channel is two mirrored halves, whose backs are capped with hydrogen and face each other across a gap.", "check_against_measurements": {"summary": "Barriers for holes were compared with 18 photoemission values from three groups, mostly of simple oxides on GaN. A change of insulator within one group's values was 0.63 eV off, against 1.03 eV for predicting no change, but among the metal oxides alone it was hardly better than predicting no change. Barriers for electrons failed the same check (1.6 eV off, no better than no change), and oxynitrides, the interface's own dipole and the other properties are unchecked.", "properties": {"barrier for holes": {"bar": "missed, with an error in a change of 0.63 eV, where 0.5 was allowed and predicting no change gives 1.03", "least_change_taken_as_resolved": "0.65 eV"}}, "failed": {"barrier for electrons": "an error in a change of 1.63 eV, against a bar of 0.50 and 1.60 for predicting no change"}}, "known_limit": "Against 12 measured cases on GaN and SiC, ten of this method's conduction edges were within about 0.8 eV, as often high as low. MgO's was about 3 eV too low, and that of an oxide of Al and Ti 1.5 eV too high. So a change in the barrier for electrons between insulators was no better than predicting none. Where our DFT code holds a lanthanide's 4f shell in the core, it uses pslibrary's PAW files with an added f projector. That projector was set by agreement with VASP, so a repeat in VASP isn't wholly independent.", "caveats": ["The learned potential treated Dy as Y. DFT has Dy with its 4f shell in the core, so the edges leave out any 4f levels.", "By our own rule, a cell is partly crystallised if its cations' strongest Bragg peak is over half a perfect crystal's. Glassy ones have 0.15 to 0.4 of it, and some lie between.", "The hybrid's gaps of these glasses can miss those of real films by about 2 eV either way. Silica's is 9.9 eV against a measured 8.9 (Afanas'ev and Stesmans, 2000), and MgO's barriers on GaN are 2.3 eV for holes and 0.1 for electrons, against a measured 1.2 and 2.8 (Supardan and colleagues, 2019)."], "quench_ps": 14.1, "partly_crystallised": false, "strongest_bragg_peak_of_the_cations": 0.253, "barriers_ev": {"electrons": -0.664, "holes": 1.309}, "r2scan_gap_at_one_k_point_ev": 1.81, "largest_force_left_ev_angstrom": 0.122, "structure_from_learned_potential": {"lattice_angstrom": [[9.228, 5.328, 0.0], [-9.228, 5.328, 0.0], [0.0, 0.0, 45.275]], "sites_fractional": [["Si", 0.9995, 0.4988, 0.6056], ["Si", 0.1669, 0.8333, 0.6059], ["Si", 0.9965, 0.9962, 0.6052], ["Si", 0.1643, 0.332, 0.6067], ["Si", 0.3333, 0.6637, 0.6047], ["Si", 0.3323, 0.1616, 0.6064], ["Si", 0.5042, 0.5011, 0.6062], ["Si", 0.6654, 0.831, 0.6038], ["Si", 0.4958, 0.993, 0.6064], ["Si", 0.667, 0.3313, 0.6079], ["Si", 0.8347, 0.6667, 0.6051], ["Si", 0.8345, 0.1653, 0.6054], ["C", 0.1667, 0.6658, 0.5918], ["C", 0.3333, 0.9981, 0.5917], ["C", 0.1659, 0.1653, 0.5928], ["C", 0.3335, 0.4964, 0.5923], ["C", 0.4988, 0.8307, 0.5908], ["C", 0.4996, 0.3312, 0.593], ["C", 0.6676, 0.6656, 0.5911], ["C", 0.8319, 0.9986, 0.5908], ["C", 0.665, 0.1631, 0.5932], ["C", 0.8324, 0.4978, 0.592], ["C", 0.0009, 0.8326, 0.5913], ["C", 0.9999, 0.3325, 0.5917], ["Si", 0.1665, 0.6667, 0.5499], ["Si", 0.3334, 0.9998, 0.5499], ["Si", 0.1667, 0.1667, 0.5503], ["Si", 0.3333, 0.499, 0.5501], ["Si", 0.4997, 0.8332, 0.5495], ["Si", 0.5001, 0.3329, 0.5505], ["Si", 0.6667, 0.6662, 0.5496], ["Si", 0.833, 0.9999, 0.5494], ["Si", 0.6661, 0.1661, 0.5505], ["Si", 0.8328, 0.4993, 0.5501], ["Si", 0.0003, 0.8332, 0.5497], ["Si", 0.0, 0.3332, 0.5499], ["C", 0.1667, 0.5, 0.5359], ["C", 0.3333, 0.8333, 0.5359], ["C", 0.1667, 1.0, 0.5359], ["C", 0.3333, 0.3333, 0.5359], ["C", 0.5, 0.6667, 0.5359], ["C", 0.5, 0.1667, 0.5359], ["C", 0.6667, 0.5, 0.5359], ["C", 0.8333, 0.8333, 0.5359], ["C", 0.6667, 1.0, 0.5359], ["C", 0.8333, 0.3333, 0.5359], ["C", 0.0, 0.6667, 0.5359], ["C", 0.0, 0.1667, 0.5359], ["Si", 0.1667, 0.5, 0.4941], ["Si", 0.3333, 0.8333, 0.4941], ["Si", 0.1667, 1.0, 0.4941], ["Si", 0.3333, 0.3333, 0.4941], ["Si", 0.5, 0.6667, 0.4941], ["Si", 0.5, 0.1667, 0.4941], ["Si", 0.6667, 0.5, 0.4941], ["Si", 0.8333, 0.8333, 0.4941], ["Si", 0.6667, 1.0, 0.4941], ["Si", 0.8333, 0.3333, 0.4941], ["Si", 0.0, 0.6667, 0.4941], ["Si", 0.0, 0.1667, 0.4941], ["C", 0.1667, 0.6667, 0.4801], ["C", 0.3333, 0.0, 0.4801], ["C", 0.1667, 0.1667, 0.4801], ["C", 0.3333, 0.5, 0.4801], ["C", 0.5, 0.8333, 0.4801], ["C", 0.5, 0.3333, 0.4801], ["C", 0.6667, 0.6667, 0.4801], ["C", 0.8333, 0.0, 0.4801], ["C", 0.6667, 0.1667, 0.4801], ["C", 0.8333, 0.5, 0.4801], ["C", 0.0, 0.8333, 0.4801], ["C", 0.0, 0.3333, 0.4801], ["Si", 0.1667, 0.6667, 0.4384], ["Si", 0.3333, 0.0, 0.4384], ["Si", 0.1667, 0.1667, 0.4384], ["Si", 0.3333, 0.5, 0.4384], ["Si", 0.5, 0.8333, 0.4384], ["Si", 0.5, 0.3333, 0.4384], ["Si", 0.6667, 0.6667, 0.4384], ["Si", 0.8333, 0.0, 0.4384], ["Si", 0.6667, 0.1667, 0.4384], ["Si", 0.8333, 0.5, 0.4384], ["Si", 0.0, 0.8333, 0.4384], ["Si", 0.0, 0.3333, 0.4384], ["C", 1.0, 0.5, 0.4247], ["C", 0.1667, 0.8333, 0.4247], ["C", 0.0, 0.0, 0.4247], ["C", 0.1667, 0.3333, 0.4247], ["C", 0.3333, 0.6667, 0.4247], ["C", 0.3333, 0.1667, 0.4247], ["C", 0.5, 0.5, 0.4247], ["C", 0.6667, 0.8333, 0.4247], ["C", 0.5, 1.0, 0.4247], ["C", 0.6667, 0.3333, 0.4247], ["C", 0.8333, 0.6667, 0.4247], ["C", 0.8333, 0.1667, 0.4247], ["Si", 1.0, 0.5, 0.3828], ["Si", 0.1667, 0.8333, 0.3828], ["Si", 0.0, 0.0, 0.3828], ["Si", 0.1667, 0.3333, 0.3828], ["Si", 0.3333, 0.6667, 0.3828], ["Si", 0.3333, 0.1667, 0.3828], ["Si", 0.5, 0.5, 0.3828], ["Si", 0.6667, 0.8333, 0.3828], ["Si", 0.5, 1.0, 0.3828], ["Si", 0.6667, 0.3333, 0.3828], ["Si", 0.8333, 0.6667, 0.3828], ["Si", 0.8333, 0.1667, 0.3828], ["C", 0.1667, 0.6667, 0.3689], ["C", 0.3333, 0.0, 0.3689], ["C", 0.1667, 0.1667, 0.3689], ["C", 0.3333, 0.5, 0.3689], ["C", 0.5, 0.8333, 0.3689], ["C", 0.5, 0.3333, 0.3689], ["C", 0.6667, 0.6667, 0.3689], ["C", 0.8333, 0.0, 0.3689], ["C", 0.6667, 0.1667, 0.3689], ["C", 0.8333, 0.5, 0.3689], ["C", 0.0, 0.8333, 0.3689], ["C", 0.0, 0.3333, 0.3689], ["H", 0.1667, 0.6667, 0.3453], ["H", 0.3333, 0.0, 0.3453], ["H", 0.1667, 0.1667, 0.3453], ["H", 0.3333, 0.5, 0.3453], ["H", 0.5, 0.8333, 0.3453], ["H", 0.5, 0.3333, 0.3453], ["H", 0.6667, 0.6667, 0.3453], ["H", 0.8333, 0.0, 0.3453], ["H", 0.6667, 0.1667, 0.3453], ["H", 0.8333, 0.5, 0.3453], ["H", 0.0, 0.8333, 0.3453], ["H", 0.0, 0.3333, 0.3453], ["Si", 0.001, 0.5059, 0.9997], ["Si", 0.1648, 0.8354, 0.0006], ["Si", 0.0005, 0.0023, 0.0018], ["Si", 0.1682, 0.3352, 0.9993], ["Si", 0.3316, 0.6716, 0.9995], ["Si", 0.3314, 0.1701, 0.9993], ["Si", 0.5031, 0.5075, 0.9988], ["Si", 0.6664, 0.8354, 0.9988], ["Si", 0.5003, 0.004, 0.0001], ["Si", 0.6699, 0.3386, 0.0007], ["Si", 0.8341, 0.6699, 0.0013], ["Si", 0.8337, 0.1688, 0.9999], ["C", 0.1666, 0.6696, 0.0144], ["C", 0.3335, 0.0035, 0.0132], ["C", 0.1667, 0.1696, 0.0145], ["C", 0.3343, 0.5043, 0.0127], ["C", 0.5001, 0.8361, 0.0134], ["C", 0.5005, 0.3375, 0.0127], ["C", 0.6677, 0.6709, 0.014], ["C", 0.8327, 0.0014, 0.0139], ["C", 0.667, 0.1702, 0.014], ["C", 0.8351, 0.5038, 0.0147], ["C", 0.9998, 0.8355, 0.015], ["C", 0.0013, 0.3373, 0.0127], ["Si", 0.1666, 0.6669, 0.0557], ["Si", 0.3334, 0.0007, 0.0553], ["Si", 0.1667, 0.1673, 0.0558], ["Si", 0.3336, 0.5009, 0.055], ["Si", 0.5001, 0.8336, 0.0553], ["Si", 0.5, 0.3342, 0.0551], ["Si", 0.6667, 0.6675, 0.0555], ["Si", 0.8328, 0.9999, 0.0555], ["Si", 0.6667, 0.1672, 0.0556], ["Si", 0.8339, 0.5006, 0.0559], ["Si", 0.9999, 0.8335, 0.0561], ["Si", 0.0003, 0.3341, 0.055], ["C", 0.1667, 0.5, 0.0694], ["C", 0.3333, 0.8333, 0.0694], ["C", 0.1667, 1.0, 0.0694], ["C", 0.3333, 0.3333, 0.0694], ["C", 0.5, 0.6667, 0.0694], ["C", 0.5, 0.1667, 0.0694], ["C", 0.6667, 0.5, 0.0694], ["C", 0.8333, 0.8333, 0.0694], ["C", 0.6667, 1.0, 0.0694], ["C", 0.8333, 0.3333, 0.0694], ["C", 0.0, 0.6667, 0.0694], ["C", 0.0, 0.1667, 0.0694], ["Si", 0.1667, 0.5, 0.1112], ["Si", 0.3333, 0.8333, 0.1112], ["Si", 0.1667, 1.0, 0.1112], ["Si", 0.3333, 0.3333, 0.1112], ["Si", 0.5, 0.6667, 0.1112], ["Si", 0.5, 0.1667, 0.1112], ["Si", 0.6667, 0.5, 0.1112], ["Si", 0.8333, 0.8333, 0.1112], ["Si", 0.6667, 1.0, 0.1112], ["Si", 0.8333, 0.3333, 0.1112], ["Si", 0.0, 0.6667, 0.1112], ["Si", 0.0, 0.1667, 0.1112], ["C", 0.1667, 0.6667, 0.1252], ["C", 0.3333, 0.0, 0.1252], ["C", 0.1667, 0.1667, 0.1252], ["C", 0.3333, 0.5, 0.1252], ["C", 0.5, 0.8333, 0.1252], ["C", 0.5, 0.3333, 0.1252], ["C", 0.6667, 0.6667, 0.1252], ["C", 0.8333, 0.0, 0.1252], ["C", 0.6667, 0.1667, 0.1252], ["C", 0.8333, 0.5, 0.1252], ["C", 0.0, 0.8333, 0.1252], ["C", 0.0, 0.3333, 0.1252], ["Si", 0.1667, 0.6667, 0.1668], ["Si", 0.3333, 0.0, 0.1668], ["Si", 0.1667, 0.1667, 0.1668], ["Si", 0.3333, 0.5, 0.1668], ["Si", 0.5, 0.8333, 0.1668], ["Si", 0.5, 0.3333, 0.1668], ["Si", 0.6667, 0.6667, 0.1668], ["Si", 0.8333, 0.0, 0.1668], ["Si", 0.6667, 0.1667, 0.1668], ["Si", 0.8333, 0.5, 0.1668], ["Si", 0.0, 0.8333, 0.1668], ["Si", 0.0, 0.3333, 0.1668], ["C", 1.0, 0.5, 0.1806], ["C", 0.1667, 0.8333, 0.1806], ["C", 0.0, 0.0, 0.1806], ["C", 0.1667, 0.3333, 0.1806], ["C", 0.3333, 0.6667, 0.1806], ["C", 0.3333, 0.1667, 0.1806], ["C", 0.5, 0.5, 0.1806], ["C", 0.6667, 0.8333, 0.1806], ["C", 0.5, 1.0, 0.1806], ["C", 0.6667, 0.3333, 0.1806], ["C", 0.8333, 0.6667, 0.1806], ["C", 0.8333, 0.1667, 0.1806], ["Si", 1.0, 0.5, 0.2224], ["Si", 0.1667, 0.8333, 0.2224], ["Si", 0.0, 0.0, 0.2224], ["Si", 0.1667, 0.3333, 0.2224], ["Si", 0.3333, 0.6667, 0.2224], ["Si", 0.3333, 0.1667, 0.2224], ["Si", 0.5, 0.5, 0.2224], ["Si", 0.6667, 0.8333, 0.2224], ["Si", 0.5, 1.0, 0.2224], ["Si", 0.6667, 0.3333, 0.2224], ["Si", 0.8333, 0.6667, 0.2224], ["Si", 0.8333, 0.1667, 0.2224], ["C", 0.1667, 0.6667, 0.2364], ["C", 0.3333, 0.0, 0.2364], ["C", 0.1667, 0.1667, 0.2364], ["C", 0.3333, 0.5, 0.2364], ["C", 0.5, 0.8333, 0.2364], ["C", 0.5, 0.3333, 0.2364], ["C", 0.6667, 0.6667, 0.2364], ["C", 0.8333, 0.0, 0.2364], ["C", 0.6667, 0.1667, 0.2364], ["C", 0.8333, 0.5, 0.2364], ["C", 0.0, 0.8333, 0.2364], ["C", 0.0, 0.3333, 0.2364], ["H", 0.1667, 0.6667, 0.26], ["H", 0.3333, 0.0, 0.26], ["H", 0.1667, 0.1667, 0.26], ["H", 0.3333, 0.5, 0.26], ["H", 0.5, 0.8333, 0.26], ["H", 0.5, 0.3333, 0.26], ["H", 0.6667, 0.6667, 0.26], ["H", 0.8333, 0.0, 0.26], ["H", 0.6667, 0.1667, 0.26], ["H", 0.8333, 0.5, 0.26], ["H", 0.0, 0.8333, 0.26], ["H", 0.0, 0.3333, 0.26], ["O", 0.9745, 0.9897, 0.6409], ["O", 0.8328, 0.8172, 0.9182], ["N", 0.3793, 0.7385, 0.7524], ["Nb", 0.4817, 0.8051, 0.6686], ["O", 0.9542, 0.7966, 0.8085], ["O", 0.2006, 0.3893, 0.7006], ["Dy", 0.6176, 0.8205, 0.7332], ["O", 0.2562, 0.4554, 0.7892], ["O", 0.2862, 0.8554, 0.9069], ["Nb", 0.6671, 0.0118, 0.9418], ["O", 0.1523, 0.0164, 0.9142], ["Nb", 0.0114, 0.6746, 0.6693], ["O", 0.0999, 0.5724, 0.6934], ["O", 0.0001, 0.5226, 0.9633], ["Nb", 0.2122, 0.3764, 0.7436], ["O", 0.8238, 0.5702, 0.6933], ["O", 0.3657, 0.0592, 0.8549], ["O", 0.1595, 0.3368, 0.6436], ["O", 0.9716, 0.1142, 0.6948], ["Nb", 0.6949, 0.6248, 0.6732], ["O", 0.5255, 0.6769, 0.6911], ["O", 0.6611, 0.8309, 0.6405], ["O", 0.7011, 0.5312, 0.7796], ["O", 0.0557, 0.23, 0.9096], ["N", 0.1205, 0.8248, 0.7005], ["O", 0.2313, 0.996, 0.8047], ["Nb", 0.1315, 0.79, 0.8019], ["O", 0.5546, 0.6975, 0.8985], ["Nb", 0.7635, 0.736, 0.7871], ["O", 0.8127, 0.8248, 0.6905], ["N", 0.7871, 0.978, 0.8531], ["N", 0.9615, 0.3334, 0.8553], ["O", 0.7609, 0.0525, 0.7418], ["O", 0.5181, 0.5111, 0.6427], ["O", 0.5819, 0.0686, 0.7831], ["N", 0.4619, 0.7205, 0.8337], ["Nb", 0.2002, 0.6952, 0.7315], ["O", 0.1762, 0.3277, 0.9636], ["Nb", 0.2919, 0.9801, 0.6761], ["Nb", 0.7574, 0.141, 0.8615], ["N", 0.8156, 0.1495, 0.9625], ["N", 0.6694, 0.3268, 0.6459], ["N", 0.007, 0.5012, 0.6437], ["O", 0.3167, 0.6839, 0.9633], ["O", 0.8527, 0.3066, 0.692], ["N", 0.1156, 0.7551, 0.7608], ["O", 0.1719, 0.554, 0.9069], ["O", 0.5703, 0.704, 0.7807], ["O", 0.1371, 0.7701, 0.8501], ["O", 0.4747, 0.9641, 0.6424], ["Nb", 0.9574, 0.0053, 0.8295], ["O", 0.0698, 0.2005, 0.8221], ["O", 0.9967, 0.6805, 0.9189], ["O", 0.8334, 0.9413, 0.7967], ["Nb", 0.1971, 0.714, 0.9354], ["O", 0.3473, 0.667, 0.6409], ["Dy", 0.3361, 0.3243, 0.6732], ["Nb", 0.6626, 0.3103, 0.6856], ["O", 0.4071, 0.4012, 0.7443], ["O", 0.0043, 0.9937, 0.9655], ["O", 0.1016, 0.1871, 0.75], ["O", 0.4756, 0.241, 0.7927], ["N", 0.8381, 0.6675, 0.643], ["O", 0.3268, 0.1498, 0.6428], ["O", 0.353, 0.8549, 0.8057], ["Nb", 0.0261, 0.3752, 0.8958], ["O", 0.8515, 0.1643, 0.642], ["O", 0.3611, 0.8337, 0.6951], ["N", 0.6598, 0.2963, 0.7402], ["N", 0.6569, 0.8323, 0.9601], ["O", 0.5187, 0.5329, 0.963], ["Nb", 0.5564, 0.3682, 0.7608], ["O", 0.8181, 0.8007, 0.7485], ["N", 0.8982, 0.3056, 0.7896], ["O", 0.6574, 0.9606, 0.6877], ["Nb", 0.618, 0.7646, 0.856], ["N", 0.1625, 0.8365, 0.6442], ["Nb", 0.6385, 0.6723, 0.9322], ["Nb", 0.2045, 0.9247, 0.8735], ["O", 0.1174, 0.4923, 0.7448], ["O", 0.5612, 0.4274, 0.6928], ["Nb", 0.8231, 0.4914, 0.9361], ["O", 0.059, 0.9699, 0.8601], ["Nb", 0.0323, 0.3859, 0.6734], ["Nb", 0.2192, 0.2237, 0.9328], ["O", 0.5097, 0.0058, 0.9637], ["O", 0.3601, 0.3482, 0.9122], ["Nb", 0.3677, 0.6724, 0.794], ["O", 0.3198, 0.1764, 0.9637], ["N", 0.6151, 0.1334, 0.8399], ["O", 0.4923, 0.1306, 0.69], ["O", 0.8346, 0.671, 0.9647], ["Dy", 0.0248, 0.9661, 0.7212], ["Nb", 0.0548, 0.3813, 0.8128], ["Nb", 0.0083, 0.8619, 0.9368], ["O", 0.2335, 0.1031, 0.6962], ["Nb", 0.7409, 0.1903, 0.7608], ["O", 0.7027, 0.6862, 0.8339], ["Nb", 0.4426, 0.0633, 0.8126], ["Nb", 0.8391, 0.0062, 0.6676], ["N", 0.1524, 0.8296, 0.9629], ["O", 0.8563, 0.3678, 0.9114], ["O", 0.6852, 0.0706, 0.9012], ["O", 0.692, 0.5279, 0.9177], ["O", 0.6941, 0.3591, 0.9647], ["O", 0.1479, 0.596, 0.8094]]}, "structure_after_r2scan": {"lattice_angstrom": [[9.228, 5.328, 0.0], [-9.228, 5.328, 0.0], [0.0, 0.0, 45.275]], "sites_fractional": [["Si", 0.9999, 0.4979, 0.6055], ["Si", 0.1667, 0.832, 0.6055], ["Si", 0.9957, 0.9952, 0.6048], ["Si", 0.1645, 0.3312, 0.6063], ["Si", 0.3338, 0.6633, 0.6045], ["Si", 0.3318, 0.1604, 0.606], ["Si", 0.5041, 0.5003, 0.6059], ["Si", 0.665, 0.8307, 0.6036], ["Si", 0.4952, 0.9922, 0.6061], ["Si", 0.6668, 0.3302, 0.6073], ["Si", 0.8348, 0.6664, 0.605], ["Si", 0.834, 0.164, 0.6047], ["C", 0.167, 0.6649, 0.5917], ["C", 0.3331, 0.9973, 0.5915], ["C", 0.1655, 0.1644, 0.5926], ["C", 0.3337, 0.4961, 0.5922], ["C", 0.4987, 0.8303, 0.5906], ["C", 0.4994, 0.3305, 0.5927], ["C", 0.6676, 0.6653, 0.5911], ["C", 0.8316, 0.9978, 0.5904], ["C", 0.6646, 0.1622, 0.593], ["C", 0.8326, 0.4974, 0.592], ["C", 0.0008, 0.8321, 0.5912], ["C", 0.9998, 0.3316, 0.5915], ["Si", 0.1666, 0.6665, 0.5499], ["Si", 0.3333, 0.9994, 0.5498], ["Si", 0.1665, 0.1664, 0.5503], ["Si", 0.3333, 0.4989, 0.55], ["Si", 0.4997, 0.8331, 0.5494], ["Si", 0.5, 0.3328, 0.5504], ["Si", 0.6668, 0.6662, 0.5496], ["Si", 0.8329, 0.9996, 0.5493], ["Si", 0.6659, 0.1657, 0.5504], ["Si", 0.8329, 0.4992, 0.5501], ["Si", 0.0002, 0.8331, 0.5497], ["Si", 0.0001, 0.3331, 0.5498], ["C", 0.1667, 0.5, 0.5359], ["C", 0.3333, 0.8333, 0.5359], ["C", 0.1667, 1.0, 0.5359], ["C", 0.3333, 0.3333, 0.5359], ["C", 0.5, 0.6667, 0.5359], ["C", 0.5, 0.1667, 0.5359], ["C", 0.6667, 0.5, 0.5359], ["C", 0.8333, 0.8333, 0.5359], ["C", 0.6667, 1.0, 0.5359], ["C", 0.8333, 0.3333, 0.5359], ["C", 0.0, 0.6667, 0.5359], ["C", 0.0, 0.1667, 0.5359], ["Si", 0.1667, 0.5, 0.4941], ["Si", 0.3333, 0.8333, 0.4941], ["Si", 0.1667, 1.0, 0.4941], ["Si", 0.3333, 0.3333, 0.4941], ["Si", 0.5, 0.6667, 0.4941], ["Si", 0.5, 0.1667, 0.4941], ["Si", 0.6667, 0.5, 0.4941], ["Si", 0.8333, 0.8333, 0.4941], ["Si", 0.6667, 1.0, 0.4941], ["Si", 0.8333, 0.3333, 0.4941], ["Si", 0.0, 0.6667, 0.4941], ["Si", 0.0, 0.1667, 0.4941], ["C", 0.1667, 0.6667, 0.4801], ["C", 0.3333, 0.0, 0.4801], ["C", 0.1667, 0.1667, 0.4801], ["C", 0.3333, 0.5, 0.4801], ["C", 0.5, 0.8333, 0.4801], ["C", 0.5, 0.3333, 0.4801], ["C", 0.6667, 0.6667, 0.4801], ["C", 0.8333, 0.0, 0.4801], ["C", 0.6667, 0.1667, 0.4801], ["C", 0.8333, 0.5, 0.4801], ["C", 0.0, 0.8333, 0.4801], ["C", 0.0, 0.3333, 0.4801], ["Si", 0.1667, 0.6667, 0.4384], ["Si", 0.3333, 0.0, 0.4384], ["Si", 0.1667, 0.1667, 0.4384], ["Si", 0.3333, 0.5, 0.4384], ["Si", 0.5, 0.8333, 0.4384], ["Si", 0.5, 0.3333, 0.4384], ["Si", 0.6667, 0.6667, 0.4384], ["Si", 0.8333, 0.0, 0.4384], ["Si", 0.6667, 0.1667, 0.4384], ["Si", 0.8333, 0.5, 0.4384], ["Si", 0.0, 0.8333, 0.4384], ["Si", 0.0, 0.3333, 0.4384], ["C", 1.0, 0.5, 0.4247], ["C", 0.1667, 0.8333, 0.4247], ["C", 0.0, 0.0, 0.4247], ["C", 0.1667, 0.3333, 0.4247], ["C", 0.3333, 0.6667, 0.4247], ["C", 0.3333, 0.1667, 0.4247], ["C", 0.5, 0.5, 0.4247], ["C", 0.6667, 0.8333, 0.4247], ["C", 0.5, 1.0, 0.4247], ["C", 0.6667, 0.3333, 0.4247], ["C", 0.8333, 0.6667, 0.4247], ["C", 0.8333, 0.1667, 0.4247], ["Si", 1.0, 0.5, 0.3828], ["Si", 0.1667, 0.8333, 0.3828], ["Si", 0.0, 0.0, 0.3828], ["Si", 0.1667, 0.3333, 0.3828], ["Si", 0.3333, 0.6667, 0.3828], ["Si", 0.3333, 0.1667, 0.3828], ["Si", 0.5, 0.5, 0.3828], ["Si", 0.6667, 0.8333, 0.3828], ["Si", 0.5, 1.0, 0.3828], ["Si", 0.6667, 0.3333, 0.3828], ["Si", 0.8333, 0.6667, 0.3828], ["Si", 0.8333, 0.1667, 0.3828], ["C", 0.1667, 0.6667, 0.3689], ["C", 0.3333, 0.0, 0.3689], ["C", 0.1667, 0.1667, 0.3689], ["C", 0.3333, 0.5, 0.3689], ["C", 0.5, 0.8333, 0.3689], ["C", 0.5, 0.3333, 0.3689], ["C", 0.6667, 0.6667, 0.3689], ["C", 0.8333, 0.0, 0.3689], ["C", 0.6667, 0.1667, 0.3689], ["C", 0.8333, 0.5, 0.3689], ["C", 0.0, 0.8333, 0.3689], ["C", 0.0, 0.3333, 0.3689], ["H", 0.1667, 0.6667, 0.3453], ["H", 0.3333, 0.0, 0.3453], ["H", 0.1667, 0.1667, 0.3453], ["H", 0.3333, 0.5, 0.3453], ["H", 0.5, 0.8333, 0.3453], ["H", 0.5, 0.3333, 0.3453], ["H", 0.6667, 0.6667, 0.3453], ["H", 0.8333, 0.0, 0.3453], ["H", 0.6667, 0.1667, 0.3453], ["H", 0.8333, 0.5, 0.3453], ["H", 0.0, 0.8333, 0.3453], ["H", 0.0, 0.3333, 0.3453], ["Si", 0.0012, 0.5045, 0.9996], ["Si", 0.165, 0.8346, 0.0005], ["Si", 0.0005, 0.0013, 0.0015], ["Si", 0.1681, 0.3338, 0.999], ["Si", 0.3317, 0.67, 0.9999], ["Si", 0.332, 0.1689, 0.9992], ["Si", 0.5025, 0.5056, 0.9988], ["Si", 0.6664, 0.8344, 0.9989], ["Si", 0.5004, 0.0028, 0.0], ["Si", 0.6695, 0.3372, 0.0006], ["Si", 0.8333, 0.6686, 0.0011], ["Si", 0.8331, 0.1674, 0.9996], ["C", 0.1664, 0.6685, 0.0143], ["C", 0.3337, 0.0027, 0.013], ["C", 0.1669, 0.1684, 0.0142], ["C", 0.3341, 0.5029, 0.0126], ["C", 0.5001, 0.8352, 0.0134], ["C", 0.5006, 0.3364, 0.0125], ["C", 0.6673, 0.6694, 0.0138], ["C", 0.8331, 0.0008, 0.0137], ["C", 0.6669, 0.1693, 0.0138], ["C", 0.8351, 0.503, 0.0143], ["C", 0.9993, 0.8344, 0.0147], ["C", 0.0012, 0.3361, 0.0124], ["Si", 0.1664, 0.6667, 0.0557], ["Si", 0.3334, 0.0004, 0.0553], ["Si", 0.1667, 0.167, 0.0556], ["Si", 0.3335, 0.5005, 0.055], ["Si", 0.5, 0.8334, 0.0553], ["Si", 0.4999, 0.3339, 0.055], ["Si", 0.6666, 0.6673, 0.0555], ["Si", 0.8329, 0.9998, 0.0554], ["Si", 0.6666, 0.167, 0.0555], ["Si", 0.8339, 0.5006, 0.0558], ["Si", 0.9997, 0.8332, 0.056], ["Si", 0.0002, 0.3337, 0.0549], ["C", 0.1667, 0.5, 0.0694], ["C", 0.3333, 0.8333, 0.0694], ["C", 0.1667, 1.0, 0.0694], ["C", 0.3333, 0.3333, 0.0694], ["C", 0.5, 0.6667, 0.0694], ["C", 0.5, 0.1667, 0.0694], ["C", 0.6667, 0.5, 0.0694], ["C", 0.8333, 0.8333, 0.0694], ["C", 0.6667, 1.0, 0.0694], ["C", 0.8333, 0.3333, 0.0694], ["C", 0.0, 0.6667, 0.0694], ["C", 0.0, 0.1667, 0.0694], ["Si", 0.1667, 0.5, 0.1112], ["Si", 0.3333, 0.8333, 0.1112], ["Si", 0.1667, 1.0, 0.1112], ["Si", 0.3333, 0.3333, 0.1112], ["Si", 0.5, 0.6667, 0.1112], ["Si", 0.5, 0.1667, 0.1112], ["Si", 0.6667, 0.5, 0.1112], ["Si", 0.8333, 0.8333, 0.1112], ["Si", 0.6667, 1.0, 0.1112], ["Si", 0.8333, 0.3333, 0.1112], ["Si", 0.0, 0.6667, 0.1112], ["Si", 0.0, 0.1667, 0.1112], ["C", 0.1667, 0.6667, 0.1252], ["C", 0.3333, 0.0, 0.1252], ["C", 0.1667, 0.1667, 0.1252], ["C", 0.3333, 0.5, 0.1252], ["C", 0.5, 0.8333, 0.1252], ["C", 0.5, 0.3333, 0.1252], ["C", 0.6667, 0.6667, 0.1252], ["C", 0.8333, 0.0, 0.1252], ["C", 0.6667, 0.1667, 0.1252], ["C", 0.8333, 0.5, 0.1252], ["C", 0.0, 0.8333, 0.1252], ["C", 0.0, 0.3333, 0.1252], ["Si", 0.1667, 0.6667, 0.1668], ["Si", 0.3333, 0.0, 0.1668], ["Si", 0.1667, 0.1667, 0.1668], ["Si", 0.3333, 0.5, 0.1668], ["Si", 0.5, 0.8333, 0.1668], ["Si", 0.5, 0.3333, 0.1668], ["Si", 0.6667, 0.6667, 0.1668], ["Si", 0.8333, 0.0, 0.1668], ["Si", 0.6667, 0.1667, 0.1668], ["Si", 0.8333, 0.5, 0.1668], ["Si", 0.0, 0.8333, 0.1668], ["Si", 0.0, 0.3333, 0.1668], ["C", 1.0, 0.5, 0.1806], ["C", 0.1667, 0.8333, 0.1806], ["C", 0.0, 0.0, 0.1806], ["C", 0.1667, 0.3333, 0.1806], ["C", 0.3333, 0.6667, 0.1806], ["C", 0.3333, 0.1667, 0.1806], ["C", 0.5, 0.5, 0.1806], ["C", 0.6667, 0.8333, 0.1806], ["C", 0.5, 1.0, 0.1806], ["C", 0.6667, 0.3333, 0.1806], ["C", 0.8333, 0.6667, 0.1806], ["C", 0.8333, 0.1667, 0.1806], ["Si", 1.0, 0.5, 0.2224], ["Si", 0.1667, 0.8333, 0.2224], ["Si", 0.0, 0.0, 0.2224], ["Si", 0.1667, 0.3333, 0.2224], ["Si", 0.3333, 0.6667, 0.2224], ["Si", 0.3333, 0.1667, 0.2224], ["Si", 0.5, 0.5, 0.2224], ["Si", 0.6667, 0.8333, 0.2224], ["Si", 0.5, 1.0, 0.2224], ["Si", 0.6667, 0.3333, 0.2224], ["Si", 0.8333, 0.6667, 0.2224], ["Si", 0.8333, 0.1667, 0.2224], ["C", 0.1667, 0.6667, 0.2364], ["C", 0.3333, 0.0, 0.2364], ["C", 0.1667, 0.1667, 0.2364], ["C", 0.3333, 0.5, 0.2364], ["C", 0.5, 0.8333, 0.2364], ["C", 0.5, 0.3333, 0.2364], ["C", 0.6667, 0.6667, 0.2364], ["C", 0.8333, 0.0, 0.2364], ["C", 0.6667, 0.1667, 0.2364], ["C", 0.8333, 0.5, 0.2364], ["C", 0.0, 0.8333, 0.2364], ["C", 0.0, 0.3333, 0.2364], ["H", 0.1667, 0.6667, 0.26], ["H", 0.3333, 0.0, 0.26], ["H", 0.1667, 0.1667, 0.26], ["H", 0.3333, 0.5, 0.26], ["H", 0.5, 0.8333, 0.26], ["H", 0.5, 0.3333, 0.26], ["H", 0.6667, 0.6667, 0.26], ["H", 0.8333, 0.0, 0.26], ["H", 0.6667, 0.1667, 0.26], ["H", 0.8333, 0.5, 0.26], ["H", 0.0, 0.8333, 0.26], ["H", 0.0, 0.3333, 0.26], ["O", 0.9721, 0.9864, 0.6405], ["O", 0.8329, 0.815, 0.9176], ["N", 0.3838, 0.7248, 0.7519], ["Nb", 0.4807, 0.8052, 0.6686], ["O", 0.9624, 0.7988, 0.8077], ["O", 0.2074, 0.3874, 0.7012], ["Dy", 0.6261, 0.8157, 0.7324], ["O", 0.2605, 0.4449, 0.789], ["O", 0.2849, 0.8449, 0.9073], ["Nb", 0.667, 0.0086, 0.9419], ["O", 0.1524, 0.0096, 0.9137], ["Nb", 0.0142, 0.6752, 0.6702], ["O", 0.1072, 0.5735, 0.6933], ["O", 0.001, 0.5206, 0.9629], ["Nb", 0.2201, 0.3706, 0.7441], ["O", 0.8218, 0.563, 0.6927], ["O", 0.3672, 0.0488, 0.8546], ["O", 0.1617, 0.3362, 0.6433], ["O", 0.9752, 0.1182, 0.693], ["Nb", 0.6946, 0.6213, 0.6728], ["O", 0.5256, 0.6755, 0.6903], ["O", 0.6604, 0.8323, 0.6401], ["O", 0.7123, 0.5264, 0.7792], ["O", 0.0492, 0.2192, 0.9102], ["N", 0.1155, 0.8231, 0.7001], ["O", 0.2415, 0.9882, 0.8034], ["Nb", 0.1384, 0.7835, 0.8025], ["O", 0.556, 0.6883, 0.8988], ["Nb", 0.7677, 0.7295, 0.7864], ["O", 0.8118, 0.8253, 0.6905], ["N", 0.7891, 0.9648, 0.8524], ["N", 0.9648, 0.3231, 0.8558], ["O", 0.7727, 0.0492, 0.7404], ["O", 0.5186, 0.509, 0.6424], ["O", 0.5845, 0.053, 0.7816], ["N", 0.4701, 0.708, 0.833], ["Nb", 0.2047, 0.6836, 0.7323], ["O", 0.1768, 0.3261, 0.9632], ["Nb", 0.2907, 0.9783, 0.6758], ["Nb", 0.7637, 0.1286, 0.8616], ["N", 0.8146, 0.1485, 0.9619], ["N", 0.6702, 0.3259, 0.6454], ["N", 0.0079, 0.4976, 0.6436], ["O", 0.3172, 0.6806, 0.9634], ["O", 0.8549, 0.3063, 0.691], ["N", 0.121, 0.743, 0.7618], ["O", 0.1696, 0.5461, 0.9076], ["O", 0.575, 0.6938, 0.7799], ["O", 0.1424, 0.7624, 0.8501], ["O", 0.4731, 0.9621, 0.6422], ["Nb", 0.9597, 0.991, 0.8286], ["O", 0.0715, 0.1851, 0.8202], ["O", 0.9954, 0.6772, 0.9187], ["O", 0.8322, 0.9329, 0.7957], ["Nb", 0.1941, 0.7066, 0.9365], ["O", 0.3483, 0.6672, 0.6407], ["Dy", 0.3375, 0.3212, 0.673], ["Nb", 0.6645, 0.3086, 0.685], ["O", 0.4124, 0.3873, 0.7443], ["O", 0.0049, 0.992, 0.965], ["O", 0.1054, 0.181, 0.7487], ["O", 0.4884, 0.2333, 0.7934], ["N", 0.8383, 0.6689, 0.6429], ["O", 0.3267, 0.1473, 0.6423], ["O", 0.3594, 0.8431, 0.8059], ["Nb", 0.024, 0.3674, 0.897], ["O", 0.8488, 0.1604, 0.6412], ["O", 0.3589, 0.8316, 0.6954], ["N", 0.6634, 0.2865, 0.7402], ["N", 0.6581, 0.8311, 0.96], ["O", 0.5175, 0.5287, 0.9627], ["Nb", 0.5642, 0.3605, 0.7617], ["O", 0.8216, 0.7938, 0.7477], ["N", 0.9018, 0.2933, 0.7901], ["O", 0.6566, 0.96, 0.6875], ["Nb", 0.625, 0.7524, 0.8565], ["N", 0.1619, 0.8313, 0.6439], ["Nb", 0.6403, 0.6688, 0.933], ["Nb", 0.2081, 0.9169, 0.8739], ["O", 0.1199, 0.4831, 0.7448], ["O", 0.5616, 0.4245, 0.6922], ["Nb", 0.8219, 0.4881, 0.936], ["O", 0.0619, 0.9594, 0.8594], ["Nb", 0.0366, 0.3865, 0.6732], ["Nb", 0.2176, 0.2172, 0.9334], ["O", 0.5094, 0.002, 0.9634], ["O", 0.3523, 0.3389, 0.9111], ["Nb", 0.3702, 0.6604, 0.7944], ["O", 0.3227, 0.1737, 0.9633], ["N", 0.6206, 0.1197, 0.8392], ["O", 0.4899, 0.1293, 0.689], ["O", 0.8319, 0.6688, 0.9641], ["Dy", 0.021, 0.9686, 0.7204], ["Nb", 0.0566, 0.3691, 0.8139], ["Nb", 0.0073, 0.8581, 0.9366], ["O", 0.2298, 0.0994, 0.6949], ["Nb", 0.7462, 0.1794, 0.7609], ["O", 0.7131, 0.6804, 0.8338], ["Nb", 0.4518, 0.052, 0.8127], ["Nb", 0.8375, 0.0053, 0.6669], ["N", 0.1503, 0.8262, 0.9627], ["O", 0.8529, 0.3645, 0.9108], ["O", 0.688, 0.0627, 0.9006], ["O", 0.6922, 0.524, 0.9169], ["O", 0.6933, 0.3563, 0.9644], ["O", 0.1523, 0.5834, 0.81]]}, "definitions": "The barrier for holes is the channel's valence edge less the insulator's, and that for electrons is the insulator's conduction edge less the channel's. By our own rule, the glass's valence edge passes over one filled level for every 20 anions, which in oxides usually puts it 0.2 to 0.7 eV under the highest, and with nitrogen can put it further. Its conduction edge passes over up to as many empty levels that are spread over fewer than ten atoms.", "run_times": ["r²SCAN and HSE06 on the channel's crystal in our DFT code (8 atoms): 8 s on 16 vCPUs (Intel Xeon).", "melt, quench and vibrations of the glass with PET-MAD, 6 runs (102 atoms): 1,479 to 1,631 s each on 4 vCPUs (AMD EPYC).", "r²SCAN relaxation of the glass in our DFT code, 6 runs (102 atoms): 227 to 1,073 s each on 16 vCPUs (AMD EPYC, Intel Xeon).", "levels of the glass in our DFT code, once with HSE06 and twice with dielectric-dependent PBE0, 6 runs (102 atoms): 293 to 530 s each on 16 vCPUs (AMD EPYC, Intel Xeon).", "melt and quench of the insulator on the channel with PET-MAD, 10 runs (274 atoms): 668 to 3,452 s each on 16 vCPUs (AMD EPYC, Intel Xeon).", "r²SCAN relaxation of the stack in our DFT code, 10 runs (370 atoms): 207 to 444 s each on 16 vCPUs (AMD EPYC, Intel Xeon)."]}